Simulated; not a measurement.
{"property": "XPS core-level shifts at a defect", "host": "hexagonal La₂O₃", "formula": "La2O3", "space_group": "P-3m1", "defect": "Si on a site of La next to a vacancy of La", "symbol": "Si_La–v_La(-2)", "charge": -2, "series": ["Core-level shifts of Si in hexagonal La₂O₃", "Core-level shifts of the host's atoms around a guest on a site of La next to a vacancy of La in hexagonal La₂O₃"], "method": "Every value is calculated by DFT, and not measured, in the plane-wave PAW program VASP 6.6.1. The cell has 120 sites, on a lattice from r²SCAN in our DFT code, with one mean-value k-point, a cutoff of 410 eV and the PAW files La, O and Si_GW. The start is the lowest state of this charge in an earlier search of many sites, shapes and spins, in r²SCAN and HSE06. Its relaxation is in the meta-GGA r²SCAN, as a closed shell. That state's bonds, charges and core levels are used to choose at most three atoms, within 5.5 Å of the defect. On that structure, r²SCAN, the screened hybrid HSE06 and the GGA PBEsol give each one's binding energy as the difference of two total energies (ΔSCF), without and with a whole core hole. Its electron leaves the cell, the valence electrons relax, and the atoms and the other core electrons are held. The hole has no spin, and there is no spin–orbit coupling. Such an energy holds a constant of the PAW file, so only its shift is given, from a reference in the same supercell. Our own code aligns each cell with the perfect one by its far atoms' core levels, and takes out the potential of a charged defect's images, as Kumagai and Oba's point charges (Phys. Rev. B 89, 195205) in the crystal's calculated static permittivity. Bader charges are from critic2, with the smooth valence density summed in the whole density's basins, so they can differ from all-electron ones. The warm-ups start from neutral atoms' density, which in a charged cell draws a harmless warning from VASP's mixer (BRMIX).", "definitions": "A positive shift is to a higher binding energy. It's that between two peaks of one sample, with one Fermi level, in the limit of few defects. A defect that moves the Fermi level also moves all the peaks together, which isn't counted. A charged defect's own potential is counted, with no screening by free carriers or by a nearby defect of the other sign. The initial-state part is from the Kohn–Sham core level in the ground state, and the screening part is the rest, which is negative where the electrons screen the hole better than at the reference. The final state is the one that an SCF with a closed shell reached, and there are no satellites, widths or intensities. Few atoms lie beside a dilute defect, so a shift doesn't show that its peak could be seen. A small v is a vacancy.", "lab_check": "This method missed its lab check, whose mark was a mean miss of 25%. On 36 shifts of a host's atom with one or two known bonds changed, r²SCAN's mean miss was 0.63 eV, or 56% of the measured shifts' mean size (59% in HSE06 and 52% in PBEsol). Of the 34 that were measured at 0.3 eV or more, it gave 33 the right sign and 1 almost no shift, but it gave the smaller shift of Si–H in silicon the wrong sign. All are lines of O, C, Si, Ge or As, so no metal's line was checked, and none was measured at a lone defect in a bulk crystal. They are of the same bond at a surface, at an interface or in a film, where its strain, screening and charge differ. Our shift was too large in 13 of the 14 where our defect was charged (mostly O–H), and too small in 15 of the 22 where it was neutral. On 6 shifts between two forms of a guest, mostly in heavily doped or implanted samples, r²SCAN's mean miss was 2.55 eV (89%), with every sign right. Most of that miss is from two shifts in SiO₂ between forms of opposite charge, which it made about 2.5 times too large.", "known_error": "In our tests in r²SCAN, a cell about twice as large moved 35 shifts at 16 charged defects by a mean 0.02 eV (1.5% of their mean size) and at most 0.08, and 12 shifts at 6 neutral ones by a mean 0.04 eV (6%) and at most 0.15, at a deep defect in silicon. A cutoff of 600 eV with harder PAW files for the light elements moved 20 shifts by a mean 0.01 eV (0.7%). Like atoms' core levels in the perfect cells differ by up to 0.04 eV, and mostly by under 0.01, so a shift of under 0.1 eV means little. Searching 61 defects again, with three times the random moves, found a lower state at 7 of their 183 stable charges (4%).", "notes": ["In our tests on a few gas molecules, the frozen core of this PAW file for Si made Si 2p shifts about 10% larger than all-electron ΔSCF's in PySCF with bonds to F or Cl, and about 20% with bonds to O."], "lines": [{"line": "Si 2p", "atom": "Si1", "which": "the defect's own Si", "neighbours_in_r²SCAN": "4 O at 1.64 to 1.67 Å", "Bader_charge_in_r²SCAN_e": 3.15, "against": "the line of Si_La(+1) in the same crystal", "shift_eV": {"r²SCAN": -0.5, "HSE06": -0.52, "PBEsol": -0.48}, "agreement_between_methods": "The three methods agree on the sign. They span 0.04 eV, or 8% of their mean size.", "parts_in_r²SCAN_eV": {"initial_state": -0.49, "screening": -0.01}, "alignment_and_images_included_in_r²SCAN_eV": -0.48, "reference_sites_in_r²SCAN": [{"neighbours": "4 O at 1.65 to 1.68 Å", "Bader_charge_e": 3.15}]}, {"line": "O 1s", "atom": "O2", "which": "the O whose bonds the defect changes most, or one of several such, which is on or near a site of its own, 1.6 Å from the nearest part of the defect", "neighbours_in_r²SCAN": "1 Si at 1.64 Å and 3 La at 2.55 to 3.21 Å", "Bader_charge_in_r²SCAN_e": -1.56, "against": "the line of O on the same kind of site in the perfect crystal", "shift_eV": {"r²SCAN": 0.66, "HSE06": 0.65, "PBEsol": 0.54}, "shift_from_the_mean_line_of_all_its_sites_eV": {"r²SCAN": 0.79, "HSE06": 0.78, "PBEsol": 0.67}, "agreement_between_methods": "The three methods agree on the sign. They span 0.12 eV, or 19% of their mean size.", "parts_in_r²SCAN_eV": {"initial_state": 0.0, "screening": 0.66}, "alignment_and_images_included_in_r²SCAN_eV": -0.52, "reference_sites_in_r²SCAN": [{"share": 0.33, "neighbours": "6 La at 2.73 Å", "Bader_charge_e": -1.44, "shift_from_the_mean_eV": -0.26}, {"is_this_atom's": true, "share": 0.67, "neighbours": "4 La at 2.37 to 2.45 Å", "Bader_charge_e": -1.36, "shift_from_the_mean_eV": 0.13}]}, {"line": "O 1s", "atom": "O7", "which": "of the O at and around the defect, the one with the largest initial-state shift, which is on or near a site of its own, 2.5 Å from the nearest part of the defect", "neighbours_in_r²SCAN": "3 La at 2.28 to 2.31 Å", "Bader_charge_in_r²SCAN_e": -1.33, "against": "the line of O on the same kind of site in the perfect crystal", "shift_eV": {"r²SCAN": -0.59, "HSE06": -0.65, "PBEsol": -0.6}, "shift_from_the_mean_line_of_all_its_sites_eV": {"r²SCAN": -0.46, "HSE06": -0.51, "PBEsol": -0.47}, "agreement_between_methods": "The three methods agree on the sign. They span 0.06 eV, or 10% of their mean size.", "parts_in_r²SCAN_eV": {"initial_state": -0.57, "screening": -0.02}, "alignment_and_images_included_in_r²SCAN_eV": -0.51, "reference_sites_in_r²SCAN": [{"share": 0.33, "neighbours": "6 La at 2.73 Å", "Bader_charge_e": -1.44, "shift_from_the_mean_eV": -0.26}, {"is_this_atom's": true, "share": 0.67, "neighbours": "4 La at 2.37 to 2.45 Å", "Bader_charge_e": -1.36, "shift_from_the_mean_eV": 0.13}]}], "structure_in_r²SCAN": {"shape": "One Si lies 0.89 Å from a 7-fold site of La, with 4 O at 1.64 to 1.67 Å. A 7-fold site of La is empty, 3.14 Å from the Si.", "largest_force_eV_per_Å": 0.02, "triplet_above_the_closed_shell_at_this_structure_and_k_point_eV": 4.23, "nearest_and_most_shifted_atoms": {"columns": "atom, x, y and z (Å from the defect's middle), Bader charge (e), and initial-state shift (eV; La 3d, O 1s and Si 2p) from its own site in the perfect crystal, or for one of the defect's own atoms from its reference", "rows": ["Si1 0.958 -0.555 1.110 +3.15 -0.49", "O2 -0.359 0.187 1.745 -1.56 +0.00", "O3 0.916 -0.528 -0.545 -1.52 -0.12", "O4 1.005 -2.196 1.418 -1.56 +0.24", "O5 2.392 0.253 1.412 -1.56 +0.26", "O6 -0.919 2.911 -0.410 -1.33 -0.55", "O7 -2.990 -0.664 -0.362 -1.33 -0.57", "O8 -3.222 1.834 -2.703 -1.42 -0.51", "O9 1.309 1.854 -2.777 -1.41 -0.42", "O10 -1.017 -2.099 -2.712 -1.41 -0.50", "La11 2.891 0.602 -1.232 +2.09 -0.15", "La12 0.920 -2.795 -1.253 +2.09 -0.14", "O13 -0.977 0.529 -4.700 -1.37 -0.14", "O14 1.091 2.084 3.610 -1.40 -0.56", "O15 3.332 -1.866 3.558 -1.40 -0.48", "O16 -1.202 -2.024 3.676 -1.40 -0.51", "La17 2.973 2.866 -4.177 +2.07 -0.51"]}, "references": {"Si_La(+1)": "One Si lies 0.91 Å from a 7-fold site of La, with 4 O at 1.65 to 1.68 Å."}, "primitive_cell_Å": ["3.9352 0.0000 0.0000", "-1.9676 3.4080 0.0000", "0.0000 0.0000 6.1270"], "supercell_matrix": [[2, 4, 0], [2, -2, 0], [-1, -2, -2]], "nearest_image_Å": 13.6}, "run_times": ["r²SCAN relaxation in VASP, with core levels and a triplet's single point, 2 runs (119 to 120 atoms): 2,745 to 2,858 s each on 16 vCPUs (AMD EPYC, Intel Xeon).", "r²SCAN relaxation of the perfect cell in VASP, with core levels (120 atoms): 1,021 s on 16 vCPUs (AMD EPYC).", "r²SCAN single point in VASP, and its Bader charges in critic2, 3 runs (119 to 120 atoms): 353 to 854 s each on 16 vCPUs (AMD EPYC).", "r²SCAN single points without a core hole and with each, in VASP, from a semilocal warm-up, 3 runs (119 to 120 atoms): 1,873 to 2,306 s each on 16 vCPUs (AMD EPYC, Intel Xeon).", "HSE06 single point without a core hole, in VASP, from a semilocal warm-up, 3 runs (119 to 120 atoms): 1,589 to 1,744 s each on 16 vCPUs (AMD EPYC, Intel Xeon).", "HSE06 single point with a core hole, in VASP, from a semilocal warm-up, 6 runs (119 to 120 atoms): 1,027 to 1,683 s each on 16 vCPUs (AMD EPYC, Intel Xeon).", "PBEsol single points without a core hole and with each, in VASP, from a semilocal warm-up, 3 runs (119 to 120 atoms): 431 to 1,007 s each on 16 vCPUs (AMD EPYC).", "PBEsol single point without a core hole, in VASP, from a semilocal warm-up (120 atoms): 292 s on 16 vCPUs (AMD EPYC)."]}